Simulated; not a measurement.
{"film": "amorphous In–Zn oxide (In:Zn = 1:1)", "defect": "an oxygen vacancy", "method": "Plane-wave PAW DFT in VASP 6.6.1, with the potentials In_d, Ga_d_GW, Zn, O and H, at 450 eV, in a periodic amorphous cell of about 72 metal atoms, made self-consistent at the one k-point (¼, ¼, ¼). Each run begins with a rough one in PBEsol, which in a charged cell gives a BRMIX warning, as it starts from neutral atoms. Every run is a single point at a structure that r²SCAN relaxed in our DFT code, in a cell that a learned potential had quenched. A defect's structure is a minimum from a search about one site. It needn't be the lowest there, nor its charge the stable one. The cell has one defect for about 100 O, and a uniform background cancels any charge. Its O are matched to the perfect film's by the least movement, which also names any vacant site, and a distance from the defect is from the nearest of that site and its H. The O K edge is the absorption of X-rays by one O's 1s electron, in the dipole approximation, as the mean of three polarisations. The cell is made self-consistent, without spin, with a whole 1s electron or half of one taken from that O and from the cell, in the meta-GGA r²SCAN or LAK. With that density held, the empty levels are found at four special k-points. A line's energy is its level, plus the cost in total energy of the whole hole in the same functional, plus one constant for each method, which puts crystalline ZnO's highest peak at 537.6 eV, the median of seven published spectra, which span 1.1 eV. Lines are Gaussians, 1 eV wide at half height, and there are no vibrations or excitations of a second electron. Everything is for 528 to 548 eV. The edge is where the cross-section first reaches 0.25 Mb, the mean energy is weighted by it, and a peak is a maximum that stands out by 3% of the highest. An initial-state shift is the depth of r²SCAN's 1s level with no hole, less the mean in the perfect cell. For that, the levels of the half of the atoms that lie furthest from the defect are aligned with the perfect cell's. The O is the hydroxyl's, or at a vacancy the one within 4 Å whose level the vacancy changes most, up or down. It's compared with the O at the same site of the perfect film. A film's spectrum would be the mean over all its O. The initial-state shifts aren't corrected for the charged defect's periodic images or background. In, Ga and Zn count as bonded to O within 2.65, 2.35 and 2.5 Å, and to H within 2.45, 2.2 and 2.25, and H to O within 1.3.", "film's_making": "The film is modelled by 7 cubic, periodic and stoichiometric cells of 162 atoms, with no surface and no hydrogen of their own. A learned potential cooled each from a melt, at 10 K/ps from 1,900 to 700 K, at no pressure. 5 more of this film's cells were dropped for beginning to crystallise. r²SCAN relaxed the cells to zero pressure, though a cube keeps a shear stress of about 1 GPa, and aged them: it put a vacancy (neutral, and +2) or a proton at each O, or a hydride beside each metal atom, relaxed, undid that and relaxed again, and kept any form that was over 0.04 eV lower with no O–O or metal–metal bond. A wider search can still find lower ones. A sputtered or ALD film isn't made so, and its structure may differ.", "known_errors": "At three sites in r²SCAN with a whole hole, a 3×3×3 mesh in place of the four k-points changed the cross-section by 1% on average, and moved the edge and peaks by at most 0.1 eV, though a faint peak can come or go. No larger cell was tried, and no second code has repeated a spectrum.", "lab_check": "Six measured peaks of crystalline β-Ga₂O₃, In₂O₃ and Mg(OH)₂ were compared with our nearest ones. On the scale that we had fixed beforehand, from the highest peaks of ZnO and MgO, r²SCAN's with a whole hole were 1.0 eV off on average, or 30% of the peaks' spacing, which misses our bar of 15%. That matched different peaks of MgO, so after seeing the spectra we set the scale here on ZnO alone. On it the miss is 0.5 eV (15%) with a whole hole in either functional, which is no fresh test. Half a hole does as well on the oxides, but gives no separate first peak in the hydroxide. The heights weren't checked, and we found no measured spectrum of a film like these or of a defect.", "series": "O K edges: oxygen vacancies in amorphous In–Zn oxide (In:Zn = 1:1)", "cell": {"name": "cell 7, site 151, from a later search", "atoms_with_no_defect": "In36 Zn36 O90", "side_Å": 12.81, "film's_density_g/cm³": 6.32}, "charge": "+2", "metals_about_the_vacant_site_in_the_perfect_film": "In2Zn2", "atoms_within_4_Å_of_the_defect_or_described_below,_by_their_numbers_in_this_cell,_xyz_in_Å": "the vacant site: 0.00 0.00 0.00; Zn 41: 0.00 -0.63 -2.32; O 100: -0.05 -2.27 0.80; In 16: 1.97 -1.40 0.41; O 138: 1.81 -0.72 -1.67; O 150: -2.70 -0.43 -0.06; Zn 61: 0.65 2.67 0.09; In 23: -1.84 -1.47 1.58; Zn 63: 0.51 0.76 2.71; O 142: -1.35 0.30 2.53; Zn 59: -2.50 1.52 0.19; O 75: 1.62 -0.85 2.49; O 88: 1.58 2.18 -1.52; O 147: -1.18 2.80 0.78; O 87: 3.14 0.60 0.55; O 124: 1.15 2.45 1.95; O 149: -0.79 -2.32 -2.30; Zn 43: -0.13 -3.39 -0.80; Zn 47: -2.60 -2.01 -1.39; O 89: -0.47 0.68 -3.57; In 4: 3.34 0.86 -1.50; O 95: 1.88 -3.24 -0.87; O 103: -2.33 2.61 -1.67", "O": "atom 138", "is": "the most changed O within 4 Å", "neighbours_(and_how_many_O_each_metal_has)": "Zn at 1.93 Å (3 O), In at 2.19 Å (6 O), In at 2.20 Å (6 O), In at 2.32 Å (5 O)", "from_the_defect_Å": 2.56, "in_the_perfect_film": "Zn at 2.05 Å (4 O), In at 2.12 Å (6 O), In at 2.15 Å (5 O), In at 2.31 Å (7 O)", "moved_from_there_Å": 0.24, "initial-state_shift_in_r²SCAN_eV": 0.53, "of_which_the_change_from_the_perfect_film_eV": 0.77, "absorption_in_the_perfect_film": {"cross-section_in_Mb_at_every_0.5_eV_from_528_eV": {"r²SCAN, whole hole": "0.00 0.00 0.00 0.00 0.01 0.04 0.11 0.25 0.43 0.69 0.92 0.91 0.81 0.71 0.59 0.58 0.70 0.77 0.72 0.68 0.67 0.67 0.67 0.67 0.67 0.62 0.54 0.48 0.43 0.40 0.39 0.39 0.38 0.33 0.30 0.31 0.33 0.36 0.34 0.31 0.31", "r²SCAN, half a hole": "0.00 0.00 0.00 0.01 0.04 0.10 0.19 0.30 0.47 0.72 0.92 0.98 0.89 0.70 0.60 0.68 0.82 0.85 0.83 0.85 0.83 0.81 0.83 0.86 0.85 0.76 0.67 0.59 0.53 0.50 0.49 0.49 0.43 0.39 0.38 0.38 0.42 0.39 0.34 0.35 0.37", "LAK, whole hole": "0.00 0.00 0.00 0.00 0.01 0.05 0.12 0.26 0.43 0.69 0.90 0.89 0.79 0.69 0.58 0.57 0.69 0.74 0.68 0.65 0.64 0.64 0.64 0.64 0.64 0.59 0.52 0.47 0.42 0.39 0.38 0.38 0.37 0.32 0.30 0.31 0.32 0.36 0.34 0.31 0.32"}, "peaks_in_eV_(and_Mb)": {"r²SCAN, whole hole": "533.2 (0.94), 536.5 (0.77), 546.5 (0.36)", "r²SCAN, half a hole": "533.4 (0.98), 536.3 (0.86), 539.7 (0.86), 546.1 (0.42)", "LAK, whole hole": "533.2 (0.92), 536.4 (0.74), 546.5 (0.36)"}, "edge_eV": {"r²SCAN, whole hole": 531.51, "r²SCAN, half a hole": 531.27, "LAK, whole hole": 531.48}, "mean_energy_eV": {"r²SCAN, whole hole": 538.41, "r²SCAN, half a hole": 538.53, "LAK, whole hole": 538.4}}, "absorption_with_the_defect": {"cross-section_in_Mb_at_every_0.5_eV_from_528_eV": {"r²SCAN, whole hole": "0.00 0.00 0.00 0.00 0.00 0.03 0.10 0.29 0.65 0.94 1.03 0.94 0.72 0.67 0.70 0.58 0.51 0.61 0.63 0.58 0.57 0.62 0.67 0.64 0.59 0.54 0.50 0.46 0.43 0.40 0.39 0.39 0.40 0.42 0.41 0.38 0.40 0.42 0.41 0.36 0.30", "r²SCAN, half a hole": "0.00 0.00 0.00 0.00 0.02 0.06 0.18 0.40 0.69 0.95 1.09 0.98 0.85 0.87 0.77 0.63 0.68 0.74 0.71 0.68 0.72 0.76 0.77 0.78 0.73 0.67 0.62 0.57 0.52 0.48 0.46 0.47 0.48 0.48 0.46 0.47 0.48 0.49 0.45 0.36 0.34", "LAK, whole hole": "0.00 0.00 0.00 0.00 0.01 0.04 0.14 0.38 0.72 0.91 0.95 0.85 0.67 0.66 0.69 0.57 0.50 0.59 0.60 0.55 0.54 0.60 0.64 0.60 0.56 0.52 0.48 0.45 0.42 0.39 0.38 0.38 0.39 0.41 0.40 0.38 0.40 0.42 0.41 0.36 0.29"}, "peaks_in_eV_(and_Mb)": {"r²SCAN, whole hole": "533.0 (1.03), 534.9 (0.71), 536.8 (0.64), 539.0 (0.67), 544.6 (0.42), 546.6 (0.42)", "r²SCAN, half a hole": "533.0 (1.09), 536.5 (0.74), 539.4 (0.79)", "LAK, whole hole": "533.0 (0.95), 534.9 (0.70), 536.8 (0.61), 538.9 (0.64), 546.5 (0.42)"}, "edge_eV": {"r²SCAN, whole hole": 531.42, "r²SCAN, half a hole": 531.19, "LAK, whole hole": 531.28}, "mean_energy_eV": {"r²SCAN, whole hole": 538.47, "r²SCAN, half a hole": 538.51, "LAK, whole hole": 538.43}}, "change_from_the_perfect_film_eV": {"edge": {"r²SCAN, whole hole": -0.09, "r²SCAN, half a hole": -0.08, "LAK, whole hole": -0.19}, "mean energy": {"r²SCAN, whole hole": 0.06, "r²SCAN, half a hole": -0.02, "LAK, whole hole": 0.03}}, "run_times": ["r²SCAN ground state, with core levels and field gradients, in VASP, 2 runs (161 to 162 atoms): 746 to 951 s each on 16 vCPUs (AMD EPYC, Intel Xeon).", "r²SCAN single point with a core hole, and its absorption at that density, in VASP, 2 runs (161 to 162 atoms): 1,325 to 1,608 s each on 16 vCPUs (AMD EPYC, Intel Xeon).", "r²SCAN single point with half a core hole, and its absorption at that density, in VASP, 2 runs (161 to 162 atoms): 1,970 to 2,891 s each on 16 vCPUs (AMD EPYC, Intel Xeon).", "LAK single point with a core hole, and its absorption at that density, in VASP, 2 runs (161 to 162 atoms): 1,586 to 1,914 s each on 16 vCPUs (AMD EPYC, Intel Xeon).", "LAK ground state, with core levels and field gradients, in VASP, 2 runs (161 to 162 atoms): 700 to 999 s each on 16 vCPUs (AMD EPYC)."]}